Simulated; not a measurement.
{"formula": "Fe3Ir2Pd", "space_group": "P4/mmm", "property": "magnetocrystalline anisotropy and orbital moments", "method": {"name": "r²SCAN with spin–orbit coupling, in the projected form, by second variation, summed by tetrahedra", "program": "dft", "known_error": "On 20 ferromagnetic metals in our tests, given their measured structures and orders, it had the measured easy direction for 16 and the anisotropy constant within a factor of two for 10, but another order can reverse its sign. r²SCAN has no unique form for spins that can tilt. On 60 random magnets with small cells, in the DFT code but with smearing, older PAW data and coarser k-meshes, the spin–orbit part in its multicollinear form, which we trust less, differed from the projected form's by a median of 21%, and had the other sign for 6. In the projected form, second variation came within 10% of self-consistent runs for 56 of the 58 of those that had both."}, "notes": ["With so heavy an element, second variation can be a third off a self-consistent result.", "The anisotropy is for 0 K, and includes the dipolar energy. We haven't tested the orbital moments against measurements.", "The remaining notes are on the crystal's structure and ground state.", "r²SCAN puts the magnetic metals Cr, Fe and Co too low in energy beside many of their compounds, so one that has been made can seem unstable, most of all where that element is among its competing phases.", "r²SCAN can give a metal moments that are too large, or that the real one lacks, and can choose the wrong order."], "values": {"anisotropy_constant_MJ_per_m3": -4.72, "anisotropy_energy_meV_per_magnetic_atom": -0.8, "easy_plane_at_right_angles_to": "c", "direction_is_clear_of_the_k_point_error": true, "orbital_moments_μB": {"spins along c": {"Fe1": 0.09, "Fe2": 0.092}, "spins along a": {"Fe1": 0.082, "Fe2": 0.075}}}, "structure": {"cell": {"a": 2.803, "c": 10.303}, "sites": [["Fe", "1a", 0, 0, 0], ["Fe", "2g", 0, 0, 0.3255], ["Ir", "2h", 0.5, 0.5, 0.166], ["Pd", "1d", 0.5, 0.5, 0.5]], "relaxed_in": "r²SCAN", "starting_structure": "a calculated one from the Alexandria database"}, "ground_state": {"method": "r²SCAN", "program": "dft", "energy_above_hull_meV_per_atom": 2, "magnetic_order": "antiferromagnetic"}, "notes_on_the_results": {"notes": ["In the calculated order, spins are opposed in all of the Fe1–Fe1 pairs at 2.80 Å and in all of the Fe2–Fe2 pairs at 2.80 Å. An element's sites are numbered as they come in the structure. The real crystal's pattern can be another.", "Spin–orbit coupling is added to the collinear state by second variation. In r²SCAN the spin moments within atomic spheres are Fe1 ±3.23, Fe2 ±3.31 μB.", "The spins lie in the plane at right angles to c. Along c they cost 0.80 meV per magnetic atom more, so K = −4.72 MJ/m³, to within about 0.11 from the k-points and how they are summed.", "In meV per magnetic atom, the energy along a less that along c is made of −0.79 from spin–orbit coupling in second variation with smearing, −0.03 from removing the smearing and +0.03 from the dipolar fields between the atoms (without a sample's shape). Half the change in each element's spin–orbit energy is Fe +0.06, Ir −0.34, Pd −0.24. That splits what two elements cause together equally between them, and would add up to the first part if second order were exact. Here the shares add up to −0.51, which is far from it, so they are at best a rough guide to which element causes the anisotropy.", "Orbital moments are means over a site's atoms, projected on orthogonalised (Löwdin) atomic orbitals, in second variation, and positive where parallel to the atom's spin.", "The dipolar part is summed over the spin density of the run without spin–orbit coupling. It leaves out each atom's field on itself, taking an atom to be all the points that lie nearest to it.", "In its projected form, r²SCAN sees the spin density only along the direction that is being tested, so a tilt of the spins away from that direction has no exchange field.", "The finest k-mesh has 7,776 points. The directions' energies are summed on it by tetrahedra, which have no smearing but converge more slowly with the k-mesh. The density, the spin and orbital moments and the elements' shares have a Gaussian smearing of 0.1 eV. The PAW data and the cutoff, of 627 eV, are the defaults of the DFT code."]}, "run_times": {"this_property": ["r²SCAN single point (12 atoms, 288 k-points, spin-polarised): 28 s on 4 vCPUs (Intel Xeon).", "NumPy and SciPy, dipolar sum over the spin density: 5 s on 4 vCPUs (Intel Xeon).", "r²SCAN single point with force-theorem magnetic anisotropy, continued from the converged state, 2 runs (12 atoms, 288 k-points, spin-polarised): 4.5 min (2,304-point k-mesh for the non-self-consistent bands) and 10 min (7,776-point k-mesh for the non-self-consistent bands) on 4 vCPUs (Intel Xeon).", "Together these used 61 vCPU-minutes."]}}